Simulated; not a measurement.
{"formula": "Mg4Pt5Zn", "space_group": "P4/mmm", "property": "electric field gradients and quadrupole couplings", "method": {"name": "r²SCAN", "program": "dft", "known_error": "These runs use's own PAW data, which differ from the ground state's."}, "notes": ["The gradients are for atoms at rest. Vzz is the tensor's principal value of largest size. A coupling is the size of eQVzz/h, for the isotope's tabulated quadrupole moment Q (Stone, IAEA, INDC(NDS)-0833, 2021). A site's number counts its element's sites in the structure's order.", "Spin–orbit coupling is left out, which can move the gradients at and beside Pt. In our tests it moved some heavy elements' by next to nothing, and Bi's in Bi₂Se₃ by over half."], "caution": "Some of these results are doubtful; see the notes after them.", "values": {"sites": {"Mg1": {"Vzz_1e21_V_per_m2": -0.74, "asymmetry": 0.0, "isotope": "25Mg", "quadrupole_coupling_size_MHz": 3.56, "highest_NQR_line_MHz": 1.07}, "Mg2": {"Vzz_1e21_V_per_m2": -0.6, "asymmetry": 0.0, "isotope": "25Mg", "quadrupole_coupling_size_MHz": 2.89, "highest_NQR_line_MHz": 0.866}, "Pt1": {"Vzz_1e21_V_per_m2": 22.7, "asymmetry": 0.0, "Vzz_axis": "along c"}, "Pt2": {"Vzz_1e21_V_per_m2": 23.0, "asymmetry": 0.0, "Vzz_axis": "along c"}, "Pt3": {"Vzz_1e21_V_per_m2": 14.8, "asymmetry": 0.0, "Vzz_axis": "along c"}, "Zn": {"Vzz_1e21_V_per_m2": -1.85, "asymmetry": 0.0, "isotope": "67Zn", "quadrupole_coupling_size_MHz": 5.47, "highest_NQR_line_MHz": 1.64}}}, "structure": {"cell": {"a": 2.952, "c": 17.422}, "sites": [["Mg", "2g", 0, 0, 0.1013], ["Mg", "2g", 0, 0, 0.3042], ["Pt", "1c", 0.5, 0.5, 0], ["Pt", "2h", 0.5, 0.5, 0.2026], ["Pt", "2h", 0.5, 0.5, 0.4069], ["Zn", "1b", 0, 0, 0.5]], "relaxed_in": "r²SCAN", "starting_structure": "a calculated one from the Alexandria database"}, "ground_state": {"method": "r²SCAN", "program": "dft", "energy_above_hull_meV_per_atom": 3, "magnetic_order": "none"}, "notes_on_the_results": {"notes": ["By Löwdin's projections in the DFT code, Pt1's d orbitals hold 9.41 electrons, and dxy + dx²−y² − (dxz + dyz)/2 − dz² is −0.07, with z along the axis of Vzz; Pt2's d orbitals hold 9.41 electrons, and dxy + dx²−y² − (dxz + dyz)/2 − dz² is −0.07, with z along the axis of Vzz; Pt3's d orbitals hold 9.36 electrons, and dxy + dx²−y² − (dxz + dyz)/2 − dz² is −0.07, with z along the axis of Vzz. These counts move charge from anions to cations, so they compare only between sites with like neighbours, and to about 0.03 electron. A positive imbalance makes Vzz more positive, but uneven p orbitals, which aren't counted, often outweigh it.", "The gradient at Pt1, Pt2 and Pt3 is what is left of large parts that cancel.", "At Mg1, Mg2 and Zn, a coarser mesh of k-points may change the gradient by up to a quarter, or by 0.04 × 10²¹ V/m² where it is small.", "We haven't compared a gradient at Pt1, Pt2 and Pt3 with measurement, so the known error doesn't cover it."]}, "run_times": {"this_property": ["r²SCAN single point with electric field gradients (10 atoms, 2,646 k-points): 78 s on 4 vCPUs (Intel Xeon).", "r²SCAN single point with electric field gradients on a coarser k-mesh as a check (10 atoms, 1,350 k-points): 30 s on 4 vCPUs (Intel Xeon).", "r²SCAN single point (10 atoms, 576 k-points): 23 s on 4 vCPUs (AMD EPYC).", "Together these used 8.7 vCPU-minutes."]}}